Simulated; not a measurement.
{"formula": "NiRhF6", "space_group": "R-3", "property": "band gap", "method": {"name": "HSE06, without phonons or spin–orbit coupling", "program": "dft", "known_error": "In our tests on 44 magnetic insulators of 3d metals, HSE06 missed the measured gap, mostly an edge of absorption, by 0.7 eV on average, and was usually too wide."}, "notes": ["The least direct gap is taken within one spin.", "HSE06's band edges were sought on its k-mesh, at points where the ground state's bands lie at or near their edges, and where its own levels pointed to a narrower gap. So a place that symmetry doesn't fix is usually taken from those bands, and is only rough.", "HSE06 can hold up moments and open a false gap in a compound that is really a metal, as many with one d electron or a mixed valence are.", "An atomic sphere holds only a third to three quarters of a 4d or 5d ion's spin.", "Coordinates of k are in the reciprocal axes of the conventional cell.", "The remaining notes are on the crystal's structure and ground state.", "r²SCAN+U can choose the wrong magnetic order, or give one to a crystal that really has none."], "caution": "The crystal's structure or ground state is in some doubt; see the notes after the results.", "values": {"band_gap_eV": 2.12, "gap_type": "indirect", "valence_top_at": "near k = (0.44, −0.22, 1.33)", "conduction_bottom_at": "zone-boundary point k = (0.5, 0, 0.5)", "least_direct_gap_eV": 2.21, "least_direct_gap_at": "near k = (0.11, 0.11, 0.33)", "sizes_of_the_largest_moments_within_atomic_spheres_μB": {"Ni": 1.77, "Rh": 0.64}}, "structure": {"cell": {"a": 4.933, "c": 13.535}, "sites": [["Ni", "3a", 0, 0, 0], ["Rh", "3b", 0, 0, 0.5], ["F", "18f", 0.01, 0.3584, 0.2495]], "relaxed_in": "r²SCAN+U (U = 2.4 eV on Ni)", "starting_structure": "a calculated one from the Materials Project"}, "ground_state": {"method": "r²SCAN+U", "program": "dft", "energy_above_hull_meV_per_atom": 0, "band_gap_eV": 0.46, "magnetic_order": "ferromagnetic"}, "notes_on_the_results": {"notes": ["Both edges belong to the minority spin.", "The remaining notes are on the crystal's structure and ground state.", "The ground state leaves out spin–orbit coupling, which is strong on Rh, and can change or remove the moments, and with them the order and any gap."]}, "run_times": {"this_property": ["HSE06 single point with band energies (8 atoms, 81 k-points, bands at 4 k-points, spin-polarised): 54 s on 16 vCPUs (Intel Xeon)."]}}